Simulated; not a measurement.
{"formula": "RbBeF3", "space_group": "P2_12_12_1", "property": "spin–orbit splittings at the band edges", "method": {"name": "r²SCAN with spin–orbit coupling", "program": "dft", "known_error": "In our tests on 11 semiconductors with no atom heavier than tellurium, r²SCAN's split-off energies were typically 5% under the measured ones (in Carrier and Wei, arXiv:cond-mat/0403409), while its gaps are usually too narrow, and its spin splittings have had only one test against measurement (Sakano et al., arXiv:1205.3005)."}, "notes": ["The bands, and so the gap, were made self-consistent with spin–orbit coupling, with no atom moved.", "Coordinates of k are in the reciprocal axes of the conventional cell.", "The remaining notes are on the crystal's structure and ground state.", "The gap of a halide in r²SCAN is typically 25 to 35% too narrow, by our tests."], "values": {"r²SCAN_gap_without_the_coupling_eV": 7.74, "r²SCAN_gap_with_the_coupling_eV": 7.74, "valence_top_at": "near k = (0.42, 0, 0)", "conduction_bottom_at": "Γ", "valence_spin_splitting_meV": 5, "conduction_spin_splitting_meV": 0, "conduction_spin_splitting_coefficient_α_eV_Å": "under 0.05"}, "structure": {"cell": {"a": 4.612, "b": 5.71, "c": 12.288}, "sites": [["Rb", "4a", 0.2285, 0.1934, 0.3577], ["Be", "4a", 0.1679, 0.7869, 0.57], ["F", "4a", 0.1705, 0.2761, 0.9593], ["F", "4a", 0.2312, 0.6016, 0.6546], ["F", "4a", 0.237, 0.0366, 0.6018]], "relaxed_in": "r²SCAN", "starting_structure": "a calculated one from the Materials Cloud three-dimensional crystals database, as copied in the data set Massive Atomic Diversity"}, "ground_state": {"method": "r²SCAN", "program": "dft", "energy_above_hull_meV_per_atom": 0, "magnetic_order": "none"}, "notes_on_the_results": {"notes": ["Without the coupling, neither edge is a threefold level that lies clear of the other bands, so no split-off energy is given.", "Spins at the valence edge: the band's two branches lie 4.8 meV apart. The edge lies 0.113 Å⁻¹ from the zone-boundary point k = (0.5, 0, 0), where time reversal makes them meet, and 7.8 meV higher than the band there. That is more than the splitting, so the edge has been moved by something else, and no linear coefficient describes it. Close to that point the band's branches part by 2αk, with α of 0.13 eV Å along [1 0 0] and next to nothing across it, which doesn't count as the edge's.", "Spins at the conduction edge: the band's two branches lie within 1 meV of each other. Near Γ they have no splitting that is linear in k, or one with a coefficient under 0.05 eV Å."]}, "run_times": {"this_property": ["r²SCAN+SOC single point with band energies (20 atoms, 36 k-points, with a search for the band edges over many further k-points): 61 s on 16 vCPUs (AMD EPYC)."]}}